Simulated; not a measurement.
{"formula": "Ba3Ir3In", "space_group": "Cmcm", "property": "electric field gradients and quadrupole couplings", "method": {"name": "r²SCAN", "program": "dft", "known_error": "These runs use's own PAW data, which differ from the ground state's."}, "notes": ["The gradients are for atoms at rest. Vzz is the tensor's principal value of largest size. A coupling is the size of eQVzz/h, for the isotope's tabulated quadrupole moment Q (Stone, IAEA, INDC(NDS)-0833, 2021). A site's number counts its element's sites in the structure's order.", "Spin–orbit coupling is left out, which can move the gradients at and beside Ir and In. In our tests it moved some heavy elements' by next to nothing, and Bi's in Bi₂Se₃ by over half."], "caution": "Some of these results are doubtful; see the notes after them.", "values": {"sites": {"Ba1": {"Vzz_1e21_V_per_m2": 2.83, "asymmetry": 0.62, "isotope": "137Ba", "quadrupole_coupling_size_MHz": 16.1, "highest_NQR_line_MHz": 8.57}, "Ba2": {"Vzz_1e21_V_per_m2": -16.7, "asymmetry": 0.78, "isotope": "137Ba", "quadrupole_coupling_size_MHz": 95.2, "highest_NQR_line_MHz": 52.2}, "Ir1": {"Vzz_1e21_V_per_m2": -7.46, "asymmetry": 0.45, "Vzz_axis": "along b", "isotope": "191Ir", "quadrupole_coupling_size_MHz": 147, "highest_NQR_line_MHz": 76.1}, "Ir2": {"Vzz_1e21_V_per_m2": 21.5, "asymmetry": 0.56, "Vzz_axis": "at 90° to its shortest bond (to Ir)", "isotope": "191Ir", "quadrupole_coupling_size_MHz": 424, "highest_NQR_line_MHz": 223}, "In": {"Vzz_1e21_V_per_m2": 21.5, "asymmetry": 0.53, "isotope": "115In", "quadrupole_coupling_size_MHz": 402, "highest_NQR_line_MHz": 65.4}}}, "structure": {"cell": {"a": 4.587, "b": 11.758, "c": 14.456}, "sites": [["Ba", "4c", 0, 0.0173, 0.25], ["Ba", "8f", 0, 0.2742, 0.6093], ["Ir", "4c", 0, 0.3413, 0.25], ["Ir", "8f", 0, 0.433, 0.0939], ["In", "4a", 0, 0, 0]], "relaxed_in": "r²SCAN", "starting_structure": "a calculated one from the Alexandria database"}, "ground_state": {"method": "r²SCAN", "program": "dft", "energy_above_hull_meV_per_atom": 98, "magnetic_order": "none"}, "notes_on_the_results": {"notes": ["At Ir1, a coarser mesh of k-points changes the gradient by 5%.", "By Löwdin's projections in the DFT code, Ir1's d orbitals hold 8.05 electrons, and dxy + dx²−y² − (dxz + dyz)/2 − dz² is −0.15, with z along the axis of Vzz; Ir2's d orbitals hold 8.13 electrons, and dxy + dx²−y² − (dxz + dyz)/2 − dz² is −0.18, with z along the axis of Vzz. These counts move charge from anions to cations, so they compare only between sites with like neighbours, and to about 0.03 electron. A positive imbalance makes Vzz more positive, but uneven p orbitals, which aren't counted, often outweigh it.", "The gradient at Ir1 and Ir2 is less sure than the known error says.", "At Ba1, Ba2 and In, a coarser mesh of k-points may change the gradient by up to a quarter, or by 0.04 × 10²¹ V/m² where it is small."]}, "run_times": {"this_property": ["r²SCAN single point with electric field gradients (14 atoms, 480 k-points): 1.9 min on 4 vCPUs (Intel Xeon).", "r²SCAN single point with electric field gradients on a coarser k-mesh as a check (14 atoms, 288 k-points): 87 s on 4 vCPUs (Intel Xeon).", "r²SCAN single point (14 atoms, 288 k-points): 31 s on 16 vCPUs (Intel Xeon).", "Together these used 22 vCPU-minutes."]}}